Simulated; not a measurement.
{"formula": "Mg6AgAu", "space_group": "P-6m2", "property": "orbital make-up of the electronic states", "method": {"name": "r²SCAN, with Löwdin's projections of the states", "program": "our DFT code", "known_error": "In our tests on 61 crystals, our DFT code and VASP agreed within 0.05 eV on a centre and 1 point on a share nine times in ten, but another choice of orbitals often changes a share by 10 to 60% of itself, and typically moves a centre by 0.1 eV, or by 0.3 for an early metal's d and 0.7 for a metal's p."}, "notes": ["Our DFT code projects the states on free atoms' orbitals, made orthogonal by Löwdin's method, and our own script averages over energy, so counts and shares are approximate.", "A shell's centre is the mean energy of the middle 80% of its filled states, over all its element's atoms, and its marks are the means around their 10% and 90% points. Its count includes its share of the bonds, so a formally empty shell has one too.", "Energies are from the Fermi level, and states are counted down to −12 eV. A shell may have gaps between its marks, so its centre is a mean and needn't be a level. Weight in a distant band can pull a mark far out, and the centre too.", "Densities of states are of both spins, and are converged to about 5%, except beside narrow peaks and in dips. Those at the Fermi level are averaged over about 0.1 eV, so beside a steep edge they take in its tail.", "These states are calculated without spin–orbit coupling, which would split Au 5d."], "caution": "Some of these results are doubtful; see the notes after them.", "values": {"filled_shells": {"Ag 4d": {"electrons_per_atom": 9.9, "centre_eV": -5.34, "lower_mark_eV": -5.7, "upper_mark_eV": -4.8}, "Au 5d": {"electrons_per_atom": 9.8, "centre_eV": -5.03, "lower_mark_eV": -5.5, "upper_mark_eV": -4.3}}, "states_at_the_fermi_level_per_eV_per_atom": 0.29, "mean_states_per_eV_per_atom_in_ranges_from_the_fermi_level": {"−1.5 to 0 eV": 0.34, "−0.3 to 0 eV": 0.32, "0 to 0.3 eV": 0.29, "0 to 1.5 eV": 0.27}, "shares_at_the_fermi_level_percent": {"Au 5d": 2, "Ag 4d": 1, "the rest": 97}, "states_at_the_fermi_level_per_eV_per_atom_of_its_element": {"Ag 4d": 0.023, "Au 5d": 0.037}}, "structure": {"cell": {"a": 6.087, "c": 4.822}, "sites": [["Mg", "3j", 0.4941, 0.5059, 0], ["Mg", "3k", 0.8382, 0.1618, 0.5], ["Ag", "1a", 0, 0, 0], ["Au", "1d", "1/3", "2/3", 0.5]], "relaxed_in": "r²SCAN", "starting_structure": "a calculated one from the Open Quantum Materials Database"}, "ground_state": {"method": "r²SCAN", "program": "our DFT code", "energy_above_hull_meV_per_atom": 44, "magnetic_order": "none"}, "notes_on_the_results": {"notes": ["Within 1.5 eV of the Fermi level the density of states, per eV and atom and averaged over about 0.1 eV, is highest (0.39) at −0.65 eV. Within 1.5 eV of the Fermi level it is lowest (0.22) at +1.00 eV.", "The rest of the states lies in shells that aren't named, such as most elements' outer s, or in no orbital, as between the atoms. At the Fermi level it is so large that the named shells are a poor description. Most metals' empty p shells aren't projected on, so their neighbours' counts and shares take in part of that weight."]}, "run_times": {"this_property": ["Our DFT code, r²SCAN single point with density of states (8 atoms, 392 k-points, 2,366-point k-mesh for the density of states): 52 s on 4 vCPUs (AMD EPYC)."]}}